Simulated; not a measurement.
{"formula": "LaF3", "space_group": "Pnma", "property": "Bader charges", "method": {"name": "r²SCAN, with Bader's analysis of the density", "program": "our DFT code", "known_error": "In our tests on over 100 crystals, our DFT code's and VASP's mean charges of an element differed by 0.01 e in the median, and by about 0.3 e at most, in perchlorates, where our DFT code's match a calculation with all the electrons."}, "notes": ["A Bader charge is not an oxidation state: in a salt it's usually smaller, and in an alloy it also counts how the atoms share the space.", "Our own script averages the atoms' charges, and gives any maximum of the density on a bond between two like atoms of a non-metal or metalloid to those atoms.", "The remaining notes are on the crystal's structure and ground state.", "The gap of a halide in r²SCAN is typically 25 to 35% too narrow, by our tests."], "caution": "The crystal's structure or ground state is in some doubt; see the notes after the results.", "values": {"mean_charges_e": {"La": 2.41, "F": -0.8}, "mean_basin_volumes_Å3": {"La": 17.1, "F": 13.4}}, "structure": {"cell": {"a": 6.995, "b": 7.32, "c": 4.468}, "sites": [["La", "4c", 0.1372, 0.25, 0.0576], ["F", "4c", 0.4847, 0.25, 0.9366], ["F", "8d", 0.1648, 0.5694, 0.9091]], "relaxed_in": "r²SCAN", "starting_structure": "a guess, made by putting other elements into another crystal's structure, and relaxing or resizing it with learned potentials"}, "ground_state": {"method": "r²SCAN", "program": "our DFT code", "energy_above_hull_meV_per_atom": 12, "magnetic_order": "none"}, "notes_on_the_results": {"notes": ["The remaining notes are on the crystal's structure and ground state.", "The crystal lies 12 meV per atom above another structure of this formula, a measured one (COD 9017319) in space group P-3c1."]}, "run_times": {"this_property": ["Our DFT code, r²SCAN single point with Bader charges (16 atoms, 168 k-points): 29 s on 4 vCPUs (Intel Xeon)."]}}